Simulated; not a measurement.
{"formula": "Ba4Au3Sn", "space_group": "Pmm2", "property": "optical response and colour of a metal", "method": {"name": "r²SCAN", "program": "dft", "known_error": "In our tests on 21 metals, its reflectance near 633 nm missed the measured one by 4 percentage points in the median, but by 19 to 28 in copper, TiN and AuAl₂, and in an earlier test by 38 in VN."}, "notes": ["The spectrum is that of independent particles, without local fields or spin–orbit coupling. The free electrons' damping isn't calculated, but taken as 0.1 eV. The transitions between bands are smeared by 0.1 eV, and their lifetimes, which would smooth peaks and dips, are left out.", "A reflectance is a flat surface's at normal incidence, and the colour is that of its mirror reflection in daylight. They and ε are means over polarisations. The film is free-standing and has that mean ε, and the sunlight is AM1.5G. The sphere is far smaller than the wavelength, and a value for a range is a mean over photon energy. The dip is the lowest clear local minimum from 390 to 750 nm, and its place is only rough.", "r²SCAN puts the filled d bands of Au too high, so any transitions from them begin too low, in a true metal by some tenths of an eV.", "The lowest plasmon is taken as the first energy at which ε₁ rises through zero with an ε₂ under 2, or under 5 if that zero is sharp. The strongest peak of energy loss can lie far higher."], "values": {"unscreened_plasma_energy_of_free_electrons_eV": 2.61, "least_unscreened_plasma_energy_over_polarisations_eV": 1.47, "polarisation_of_plasmon_and_onset": "along b", "lowest_plasmon_eV": 7.25, "interband_onset_eV": null, "reflectance_percent": {"450 nm": 36, "550 nm": 38, "633 nm": 47, "650 nm": 48}, "permittivity_at_633_nm": {"ε1": -2.3, "ε2": 9.6}, "dip_in_reflectance": {"wavelength_nm": 400, "reflectance_percent": 27}, "interband_ε2": {"0.5 eV": 40, "0.75 eV": 29, "1 eV": 22, "1.25 eV": 17, "1.5 eV": 15, "2 eV": 9.0, "3 eV": 5.2, "5 eV": 6.8}, "plasmonic_quality_−ε1/ε2_at_633_nm": 0.24, "colour_CIELAB": {"L*": 70, "a*": 3, "b*": 6, "C*": 7}, "sunlight_absorbed_by_an_opaque_piece_percent": 51, "daylight_through_a_10_nm_film_percent": 46, "width_of_hyperbolic_range_eV": 0.0, "absorption_of_a_small_sphere_in_water_um2_per_um3": {"400 to 700 nm": 29, "700 to 1350 nm": 9.7}, "mean_interband_ε2_from_800_to_2500_nm": 24}, "structure": {"cell": {"a": 4.78, "b": 4.908, "c": 12.05}, "sites": [["Ba", "1a", 0, 0, 0], ["Ba", "1b", 0, 0.5, 0.2834], ["Ba", "1c", 0.5, 0, 0.5023], ["Ba", "1d", 0.5, 0.5, 0.7735], ["Au", "1a", 0, 0, 0.709], ["Au", "1b", 0, 0.5, 0.5669], ["Au", "1c", 0.5, 0, 0.212], ["Sn", "1d", 0.5, 0.5, 0.073]], "relaxed_in": "r²SCAN", "starting_structure": "a calculated one from the Alexandria database"}, "ground_state": {"method": "r²SCAN", "program": "dft", "energy_above_hull_meV_per_atom": 56, "magnetic_order": "none"}, "notes_on_the_results": {"notes": ["The free electrons' plasma energy is 2.61 eV (2.8 along a, 3.2 along b and 1.5 along c). The plasmon is given for light polarised along b, where the crystal conducts best. That polarisation's ε₁ first rises through zero at 2.18 eV, but with an ε₂ of 6.9 that is too damped to count as a plasmon. The lowest zero that is sharp, or has little loss, is the plasmon at 7.25 eV. By axis, the lowest plasmons are: 7.64 eV (a zero at 1.81 eV is too damped) along a, 7.25 eV (a zero at 2.18 eV is too damped) along b and none under 8 eV (a zero at 0.13 eV is too damped) along c.", "Up to 8 eV, the mean ε₂ of the transitions between bands has local peaks of 6.8 at 3.6 eV and 6.8 at 5.0 eV. For light polarised along b, the ε₂ of the transitions between bands is already over 1 at 0.3 eV, the lowest energy that is looked at, so no onset is given. A clear window, in which it stays under 1 just above the plasmon, is looked for only where the plasmon lies under 5 eV.", "At 633 nm, by axis, ε is 0.13 + 8.1i along a, −3.1 + 8.7i along b and −4.1 + 12i along c. Depending on the polarisation, it reflects 38% along a, 49% along b and 53% along c, a contrast of 15 points.", "Between 0.5 and 5 eV, a small sphere of it in water absorbs with its most prominent peak at 2.84 eV, where its cross-section for each volume is 38 μm² per μm³ and ε is 0.19 + 3.8i for the polarisation that absorbs most. By 5 eV that cross-section has risen further, to 68. The sphere's plasmon needs ε₁ near −3.5 and a small ε₂.", "From 0.3 eV, the lowest energy that is looked at, to 1.42 eV, ε₁ is negative for one polarisation and positive for another, and that is the widest of several such stretches. But to count as hyperbolic it has to be larger in size than ε₂ in both, and no such range is 0.05 eV wide. Within that stretch it comes nearest at 0.44 eV, where ε is −17 + 50i along a, −28 + 49i along b and 20 + 37i along c."]}, "run_times": {"this_property": ["r²SCAN single point with independent-particle optics (8 atoms, 240 k-points, 120-point k-mesh for the optics, 152 bands, k·p interpolation between the k-points): 1.8 min on 4 vCPUs (AMD EPYC)."]}}